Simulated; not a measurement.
{"formula": "GdVO4", "space_group": "I4_1/a", "property": "Bader charges", "method": {"name": "r²SCAN, with Bader's analysis of the density", "program": "our DFT code", "known_error": "In our tests on over 100 crystals, our DFT code's and VASP's mean charges of an element differed by 0.01 e in the median, and by about 0.3 e at most, in perchlorates, where our DFT code's match a calculation with all the electrons."}, "notes": ["A Bader charge is not an oxidation state: in a salt it's usually smaller, and in an alloy it also counts how the atoms share the space.", "Our own script averages the atoms' charges, and gives any maximum of the density on a bond between two like atoms of a non-metal or metalloid to those atoms.", "The remaining notes are on the crystal's structure and ground state.", "In a wide-gap oxide of Ti, V, Nb, Ta, Mo or W, the gap in r²SCAN is typically 0 to 15% below the measured edge of absorption, by our tests.", "r²SCAN can choose the wrong magnetic order, or give one to a crystal that really has none."], "structure": {"origin_choice": 2, "cell": {"a": 5.071, "c": 11.372}, "sites": [["Gd", "4a", 0, 0.25, 0.125], ["V", "4b", 0, 0.25, 0.625], ["O", "16f", 0.1408, 0.0016, 0.2952]], "relaxed_in": "r²SCAN", "starting_structure": "a guess, made by putting other elements into a known structure and scaling its cell"}, "values": {"mean_charges_e": {"Gd": 2.26, "V": 2.3, "O": -1.14}, "mean_basin_volumes_Å3": {"Gd": 13.9, "V": 6.9, "O": 13.1}}, "ground_state": {"method": "r²SCAN", "program": "our DFT code", "energy_above_hull_meV_per_atom": 22, "magnetic_order": "antiferromagnetic"}, "notes_on_the_results": {"notes": ["The remaining notes are on the crystal's structure and ground state.", "The crystal's relaxation began in space group C2/c with 12 atoms in the primitive cell, and ended within 0.03 Å of the higher symmetry of space group I4_1/a.", "The crystal lies 22 meV per atom above another structure of this formula, a measured one (COD 1527824) in space group I4_1/amd."]}, "run_times": {"this_property": ["Our DFT code, r²SCAN single point with Bader charges (12 atoms, 256 k-points, spin-polarised): 65 s on 4 vCPUs (AMD EPYC)."]}}